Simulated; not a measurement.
{"formula": "Y3ScO6", "space_group": "Ia-3", "property": "point defect", "of": {"defect": "interstitial H"}, "method": {"name": "HSE06 supercell at one k-point, with the atoms held where r²SCAN left them after a search in PBEsol, and corrected for its size", "program": "VASP 6.6.1, with our DFT code for the band gap and the permittivities, and pydefect 0.10.1 for the correction", "known_error": "Hydrogen's levels were 0.09 eV from measured ones on average in eight semiconductors, though in wide gaps it came out deep where a shallow state is also seen."}, "notes": ["Charges from +1 to −1 were calculated, in a supercell of 80 atoms whose images lie 10.4 Å apart. There, at one mean-value k-point, away from Γ, VASP relaxed ten defect structures with PBEsol, and then, with r²SCAN, the best at each charge that the defect held. A relaxation stops, often at its first step in the second functional, once it is predicted to gain under 4 meV more in the first or 8 meV in the second, and that gain is counted. One that runs out of steps may have up to 50 meV left. The size correction (after Kumagai and Oba) uses a static permittivity of 14.5.", "Only its likeliest places were calculated, so a lower one may have been missed. Only the nearest neighbours are listed, so longer bonds may be left out.", "The remaining notes are on the crystal's structure and ground state.", "The gap in r²SCAN is typically 20 to 30% too narrow, by our tests."], "caution": "Some of these results are doubtful; see the notes after them.", "values": {"host_band_gap_eV": 5.37, "stable_charges": null, "transition_levels": [{"charges": "+1/-1", "above_valence_band_eV": null, "below_conduction_band_eV": null}]}, "structure": {"cell": {"a": 10.421}, "sites": [["Y", "24d", 0.2856, 0, 0.25], ["Sc", "8a", 0, 0, 0], ["O", "48e", 0.0921, 0.1357, 0.6277]], "relaxed_in": "r²SCAN", "starting_structure": "an ordered model of a disordered alloy, made by putting other elements into a structure from the Materials Project or the Crystallography Open Database and relaxing it with the learned potential PET-OMat"}, "ground_state": {"method": "r²SCAN", "program": "our DFT code", "energy_above_hull_meV_per_atom": 29, "magnetic_order": "none"}, "notes_on_the_results": {"notes": ["VASP then ran HSE06 on two of the defect's structures and on the perfect cell, with the atoms held. Those are the states that were stable in r²SCAN or might become so, and the hybrid hasn't tested any other charge. The valence-band top is the perfect cell's highest level, moved by r²SCAN's step from its k-point to the true top, and the gap of 5.4 eV is HSE06's by our DFT code.", "As the Fermi level rises through the gap, the defect's charge seems to go from +1 to −1. (+1/−1) isn't settled: at a charge of 0, the search for a trapped electron found only one that has at most a quarter of its orbital on any one atom, and whose depth this method can't give. Such a carrier can still be a small polaron that one atom shares with its neighbours. By r²SCAN or r²SCAN+rVV10, with the self-interaction taken out, most that we examined had over two thirds of their orbital on seven atoms. Whatever that state's energy, the charges +1 and −1 cross 3.54 eV above the valence-band top and 1.83 eV below the conduction-band bottom, so the donor level is at least that deep. The charge of −1 may not be stable at all, since the state at a charge of 0 may lie lower.", "Counting from the valence-band top, the study from r²SCAN's energies, in the same gap, has (+1/−1) unsettled at 3.43 eV.", "At a charge of +1, it has 1 O at 1.01 Å. At a charge of −1, it has 3 Y at 2.13 to 2.18 Å and 3 O at 2.39 to 2.44 Å.", "HSE06 often makes so wide a gap too narrow, by a few tenths of an eV or, in the widest, by over 2 eV, so levels may lie further from one edge or both than is given, and one just inside the true gap may be missed.", "The remaining notes are on the crystal's structure and ground state.", "The crystal lies 29 meV per atom above another structure of this formula, one built by analogy with a form of Ho₃ScO₆, in space group R-3."]}, "run_times": {"this_property": ["Our DFT code, r²SCAN single point (40 atoms, 3×3×3 k-mesh): 14 s on 4 vCPUs (Intel Xeon).", "Our DFT code, HSE06 single point with band energies (40 atoms, 2×2×2 k-mesh, bands at 1 k-point): 62 s on 16 vCPUs (AMD EPYC).", "Our DFT code, r²SCAN single point with band energies (40 atoms, 32 k-points, bands at 4 k-points): 19 s on 4 vCPUs (Intel Xeon).", "Our DFT code, r²SCAN DFPT Γ-point phonons, permittivity and Born charges with their ground state (40 atoms, 3×3×3 k-mesh, further k-points of its own for the field's response): 97 s on 16 vCPUs (AMD EPYC).", "pydefect, finite-size charge corrections, 20 runs: 2 to 8 s each on 4 vCPUs, summing to 63 s.", "Its runs, timed or not, include those on the perfect crystal, and the semilocal search for the defect's structures."]}}